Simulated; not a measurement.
{"formula": "NbCoCuGa", "space_group": "F-43m", "property": "orbital make-up of the electronic states", "method": {"name": "r²SCAN, with Löwdin's projections of the states", "program": "our DFT code", "known_error": "In our tests on 61 crystals, our DFT code and VASP agreed within 0.05 eV on a centre and 1 point on a share nine times in ten, but another choice of orbitals often changes a share by 10 to 60% of itself, and typically moves a centre by 0.1 eV, or by 0.3 for an early metal's d and 0.7 for a metal's p."}, "notes": ["Our DFT code projects the states on free atoms' orbitals, made orthogonal by Löwdin's method, and our own script averages over energy, so counts and shares are approximate.", "A shell's centre is the mean energy of the middle 80% of its filled states, over all its element's atoms, and its marks are the means around their 10% and 90% points. Its count includes its share of the bonds, so a formally empty shell has one too.", "Energies are from the valence-band top, and states are counted down to −12 eV, or −17 for Nb 4d, Ga 4s and Ga 4p. A shell may have gaps between its marks, so its centre is a mean and needn't be a level. Weight in a distant band can pull a mark far out, and the centre too.", "The shares of the highest filled and the lowest empty state are means over any states that are degenerate with them. Those within 0.3 eV can differ, since a flatter band nearby can outweigh that state.", "The rest of the states lies in shells that aren't named, such as most elements' outer s, or in no orbital, as between the atoms. Most metals' empty p shells aren't projected on, so their neighbours' counts and shares take in part of that weight.", "The remaining notes are on the crystal's structure and ground state.", "r²SCAN puts the magnetic metals Cr, Fe and Co too low in energy beside many of their compounds, so one that has been made can seem unstable, most of all where that element is among its competing phases.", "r²SCAN can choose the wrong magnetic order, or give one to a crystal that really has none."], "caution": "The crystal's structure or ground state is in some doubt; see the notes after the results.", "structure": {"cell": {"a": 5.97}, "sites": [["Nb", "4a", 0, 0, 0], ["Co", "4c", 0.25, 0.25, 0.25], ["Cu", "4d", 0.75, 0.75, 0.75], ["Ga", "4b", 0.5, 0.5, 0.5]], "relaxed_in": "r²SCAN", "starting_structure": "a calculated one from the Open Quantum Materials Database"}, "values": {"filled_shells": {"Nb 4d": {"electrons_per_atom": 4.5, "centre_eV": -2.91, "lower_mark_eV": -5.9, "upper_mark_eV": -0.6}, "Co 3d": {"electrons_per_atom": 7.9, "centre_eV": -2.03, "lower_mark_eV": -3.7, "upper_mark_eV": -0.8}, "Cu 3d": {"electrons_per_atom": 9.7, "centre_eV": -3.72, "lower_mark_eV": -4.7, "upper_mark_eV": -2.0}, "Ga 4s": {"electrons_per_atom": 1.1, "centre_eV": -7.85, "lower_mark_eV": -9.3, "upper_mark_eV": -3.7}, "Ga 4p": {"electrons_per_atom": 2.7, "centre_eV": -3.72, "lower_mark_eV": -6.2, "upper_mark_eV": -1.0}}, "shares_within_0.3_eV_of_the_valence_band_top_percent": {"Co 3d": 44, "Nb 4d": 30, "Cu 3d": 12, "Ga 4p": 10, "the rest": 4}, "shares_within_0.3_eV_of_the_conduction_band_bottom_percent": {"Co 3d": 52, "Nb 4d": 29, "Ga 4p": 8, "Cu 3d": 3, "Ga 4s": 1, "the rest": 7}, "shares_of_the_highest_filled_state_percent": {"Co 3d": 68, "Nb 4d": 18, "Cu 3d": 6, "Ga 4p": 5, "the rest": 3}, "shares_of_the_lowest_empty_state_percent": {"Nb 4d": 37, "Co 3d": 32, "Ga 4p": 13, "Cu 3d": 5, "Ga 4s": 1, "the rest": 12}}, "ground_state": {"method": "r²SCAN", "program": "our DFT code", "energy_above_hull_meV_per_atom": 135, "magnetic_order": "antiferromagnetic"}, "notes_on_the_results": {"notes": ["The remaining notes are on the crystal's structure and ground state.", "In its magnetic order, a distortion shifts atoms by up to 0.01 Å, which is averaged out in the structure that is given.", "Calculated moments can open a gap as narrow as this crystal's in one that is really a metal, as r²SCAN's do in TaSe₂, though a real gap may also be wider."]}, "run_times": {"this_property": ["Our DFT code, r²SCAN single point with density of states (8 atoms, 8×8×8 k-mesh, 15×15×15 k-mesh for the density of states, spin-polarised): 58 s on 16 vCPUs (Intel Xeon)."]}}